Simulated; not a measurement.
{"formula": "MnTi3S8", "space_group": "R-3m", "property": "magnetic ground state among collinear orders", "method": {"name": "r²SCAN+rVV10", "program": "our DFT code", "known_error": "On metals of V to Ni other than oxides and halides in our tests, it told rightly whether a magnet has a net moment or is an antiferromagnet in 82 of 96, made strong magnets' net moments 14% too large on average, and gave moments to 13 of 22 that have no magnetic order. Its competing phases and elements may have used any of our builds. Put on one zero, their energies agreed within 0.13 meV per atom in nine of ten, but about one magnetic run in fifty ended in another state."}, "notes": ["The moments are spins alone, and a site's is that within a sphere whose radius is about 0.4 of its atom's shortest bond.", "Plain r²SCAN's moments in the antiferromagnetic metals that we tested were about right where the measured ones are large, but 1 to 2 μB too high where those are about 2 μB or less. Plain r²SCAN also gives moments, small or large, to many metals that have no magnetic order."], "caution": "Some of these results are doubtful; see the notes after them.", "values": {"magnetic_order": "antiferromagnetic", "kind_of_order_is_decided_in_this_method": true, "net_moment_μB_per_formula_unit": 0.0, "site_moments_μB": {"Mn": [2.92, -2.92]}, "list_of_orders": [{"order": "the ground state's order (spins opposed in 2/3 of the Mn–Mn pairs at 6.77 Å and 2/3 at 7.09 Å)", "energy_meV_per_magnetic_atom": -13.6}, {"order": "spins opposed in 2/3 of the Mn–Mn pairs at 6.77 Å and 1/3 at 7.09 Å", "energy_meV_per_magnetic_atom": -12.9}, {"order": "spins opposed in none of the Mn–Mn pairs at 6.77 Å and all at 7.09 Å", "energy_meV_per_magnetic_atom": -1.1}, {"order": "parallel spins", "energy_meV_per_magnetic_atom": 0}]}, "structure": {"cell": {"a": 6.766, "c": 17.744}, "sites": [["Mn", "3a", 0, 0, 0], ["Ti", "9e", 0.5, 0, 0], ["S", "6c", 0, 0, 0.2539], ["S", "18h", 0.1624, 0.8376, 0.0785]], "relaxed_in": "r²SCAN+rVV10", "starting_structure": "a calculated one from the Alexandria database"}, "ground_state": {"method": "r²SCAN+rVV10", "program": "our DFT code", "energy_above_hull_meV_per_atom": 29}, "repeats": [{"of": "relaxation and ground state", "report": ["VASP relaxed MnTi₃S₈ again in r²SCAN+rVV10, from our DFT code's structure but with its own starting spins, with VASP's own PAW files and energies of the elements. Our DFT code's values are in brackets.", "It has space group R-3m, with a = 6.767 Å (6.766 Å), c = 17.727 Å (17.744 Å), and no atom shifted by more than 0.004 Å within the cell.", "Formation energy: −1.314 eV per atom (−1.307).", "Volume: 19.53 Å³ per atom (19.54).", "Gap: 0.09 eV (0.00).", "Net moment: 0.00 μB per formula unit (0.00).", "Largest site moment: 2.93 μB (2.92).", "Magnetism: antiferromagnetic, with no net moment. Spins are opposed in 2/3 of the Mn–Mn pairs at 6.77 Å and in 1/3 at 7.08 Å. The spins form alternating (101) layers, 5.6 Å apart. The moments within atomic spheres, whose radii are about 0.4 of each atom's shortest bond and so grow with it, are Mn ±2.93 μB. With these spins parallel, the net moment is 3.01 μB per formula unit, which counts the spin outside the spheres too.", "This is the lowest state found from five collinear starts. On the structure relaxed from parallel spins, rougher runs with fewer k-points give the states these energies in meV per Mn, by the share of Mn–Mn pairs that are opposed: this order (2/3 at 6.77 Å and 1/3 at 7.08 Å), −13.0; 2/3 at 6.77 Å and 2/3 at 7.08 Å, −12.9; none at 6.77 Å and all at 7.08 Å, −2.0; parallel, 0. With each relaxed and with the full k-points, this state lies 13.1 meV per Mn below parallel spins. The list leaves out the state without moments, which lies at +2076.", "By our own fit to the orders' energies, the Mn–Mn pairs at 6.77 Å favour opposed spins, yet this order has 1/3 of them parallel. So a non-collinear order, which this search leaves out, is likely to be lower."], "run_times": {"this_calculation": ["VASP, r²SCAN+rVV10 single point, 2 runs (12 atoms, light settings): 7.0 min (3×3×3 k-mesh, spin-polarised) and 9.6 min (144 k-points) on 4 vCPUs (AMD EPYC).", "VASP, r²SCAN+rVV10 single point, 7 runs (spin-polarised, light settings): from 6.2 min (12 atoms, 144 k-points) to 1.7 h (24 atoms, 72 k-points) on 16 vCPUs, summing to 3.7 h.", "The learned potential PET-OMat, finite-difference Hessian to precondition DFT's relaxation, 4 runs: from 12 s to 14 s (both of those: 12 atoms) on 4 vCPUs, summing to 52 s.", "VASP, r²SCAN+rVV10 relaxation (12 atoms, 100 k-points, spin-polarised, 4 steps): 22 min on 16 vCPUs (Intel Xeon).", "VASP, r²SCAN+rVV10 relaxation, 3 runs (spin-polarised, 3 steps): from 19 min (12 atoms, 200 k-points) to 2.3 h (24 atoms, 108 k-points) on 32 vCPUs, summing to 2.9 h.", "VASP, r²SCAN+rVV10 single point with band energies (24 atoms, 108 k-points, bands at 139 k-points, spin-polarised): 64 min on 32 vCPUs (AMD EPYC).", "Together these used 193 vCPU-hours."]}}], "notes_on_the_results": {"notes": ["By their coarse meshes of k-points, the list's energies can be several meV off.", "The crystal's relaxation began in space group C2/m with 12 atoms in the primitive cell, and ended within 0.03 Å of the higher symmetry of space group R-3m.", "Spins are opposed in 2/3 of the Mn–Mn pairs at 6.77 Å and in 2/3 at 7.09 Å. The spins form alternating (012) layers, 4.9 Å apart. With its spins parallel, the net moment is 3.01 μB per formula unit, which counts the spin outside the spheres too.", "This is the lowest state found from nine collinear starts. The list's distances and energies, per Mn, are from rougher runs with fewer k-points, on the structure relaxed from parallel spins. With the two compared states relaxed and with the full k-points, this state lies 13.8 meV per Mn below parallel spins. The list leaves out the state without moments, which lies at +2054.", "By our own fit to the orders' energies, the Mn–Mn pairs at 6.77 Å favour opposed spins, yet this order has 1/3 of them parallel. So a non-collinear order, which this search leaves out, is likely to be lower.", "The ground state's bands, in r²SCAN+rVV10, touch or overlap only slightly, and that functional can close a real gap."]}}